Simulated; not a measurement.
{"formula": "Si3C", "space_group": "P-4m2", "property": "optical response and colour of a metal", "method": {"name": "r²SCAN", "program": "dft", "known_error": "In our tests on 21 metals, its reflectance near 633 nm missed the measured one by 4 percentage points in the median, but by 19 to 28 in copper, TiN and AuAl₂, and in an earlier test by 38 in VN."}, "notes": ["The spectrum is that of independent particles, without local fields or spin–orbit coupling. The free electrons' damping isn't calculated, but taken as 0.1 eV. The transitions between bands are smeared by 0.1 eV, and their lifetimes, which would smooth peaks and dips, are left out.", "A reflectance is a flat surface's at normal incidence, and the colour is that of its mirror reflection in daylight. They and ε are means over polarisations. The film is free-standing and has that mean ε, and the sunlight is AM1.5G. The sphere is far smaller than the wavelength, and a value for a range is a mean over photon energy."], "caution": "Some of these results are doubtful; see the notes after them.", "values": {"unscreened_plasma_energy_of_free_electrons_eV": null, "polarisation_of_plasmon_and_onset": "none, as they are those of the mean ε", "lowest_plasmon_eV": null, "interband_onset_eV": null, "reflectance_percent": {"450 nm": 34, "550 nm": 30, "633 nm": 29, "650 nm": 29}, "permittivity_at_633_nm": {"ε1": 11, "ε2": 2.6}, "interband_ε2": {"0.5 eV": 7.4, "0.75 eV": 3.9, "1 eV": 3.0, "1.25 eV": 2.8, "1.5 eV": 2.8, "2 eV": 2.5, "3 eV": 2.4, "5 eV": 23}, "colour_CIELAB": {"L*": 62, "a*": 1, "b*": -5, "C*": 5}, "sunlight_absorbed_by_an_opaque_piece_percent": 70, "daylight_through_a_10_nm_film_percent": 63, "width_of_hyperbolic_range_eV": 0.0, "absorption_of_a_small_sphere_in_water_um2_per_um3": {"400 to 700 nm": 2.2, "700 to 1350 nm": 2.6}, "mean_interband_ε2_from_800_to_2500_nm": 3.6}, "structure": {"cell": {"a": 3.429, "c": 5}, "sites": [["Si", "1a", 0, 0, 0], ["Si", "2g", 0, 0.5, 0.297], ["C", "1c", 0.5, 0.5, 0.5]], "relaxed_in": "r²SCAN", "starting_structure": "an ordered model of a disordered alloy, made by putting other elements into a structure from the Materials Project or the Crystallography Open Database and relaxing it with the learned potential PET-OMat"}, "ground_state": {"method": "r²SCAN", "program": "dft", "energy_above_hull_meV_per_atom": 412, "magnetic_order": "none"}, "notes_on_the_results": {"notes": ["In this method it is a semimetal, whose few free carriers depend on how the Fermi level is smeared. Their plasma energy comes out about 1.5 eV (1.6 across c and 1.1 along c), which is too rough to count as a value, and the plasmon gets none either.", "Up to 8 eV, the mean ε₂ of the transitions between bands has a local peak of 23 at 4.9 eV. It is already over 1 at 0.3 eV, the lowest energy that is looked at, so no onset is given.", "At 633 nm, depending on the polarisation, it reflects 28% across c and 31% along c, a contrast of 4 points by the unrounded values.", "Between 0.5 and 5 eV, a small sphere of it in water absorbs with its most prominent peak at 0.61 eV, where its cross-section for each volume is 5.2 μm² per μm³ and ε is −0.11 + 8.1i for the polarisation that absorbs most. By 5 eV that cross-section has risen further, to 22. The sphere's plasmon needs ε₁ near −3.5 and a small ε₂.", "From 4.95 eV to 5.27 eV, ε₁ is negative for one polarisation and positive for another, and that is the widest of several such stretches. But to count as hyperbolic it has to be larger in size than ε₂ in both, and no such range is 0.05 eV wide. Within that stretch it comes nearest at 5.02 eV, where ε is 3.3 + 22i across c and −3.1 + 22i along c."]}, "run_times": {"this_property": ["r²SCAN single point with independent-particle optics (4 atoms, 972 k-points, 19 empty bands): 33 s on 4 vCPUs (AMD EPYC)."]}}